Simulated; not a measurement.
{"material": "amorphous Si₅₃Zn₃₈B₉ oxide", "family": "silicate glasses and oxynitrides", "design": {"base": "Si", "second": "Zn", "second_percent": 38, "third": "B", "third_percent": 9, "fourth": null, "fourth_percent": 0, "nitrogen": 0}, "nominal_atomic_percent": {"B": 3.5, "O": 61.17, "Si": 20.58, "Zn": 14.76}, "method": "One cell of this glass, which learned potentials quenched from the melt and DFT then relaxed. One cell's values scatter about the glass's. Springs kept the hot anions from pairing. So fast a quench leaves more disorder than a real glass has, and the composition may really crystallise or unmix. VASP then calculated the cells in r²SCAN+rVV10 at one k-point, without spin. A learned potential proposes how the ions follow a strain or a field, and directions in which it slides are pinned. That can leave one cell's modulus a fifth too high. The moduli are Voigt's averages, an upper bound. Neighbours are counted within 1.32 times the cation's usual distance to its three nearest anions, and their means are over the cations. The mean bond length averages each kind of bond's median. The formation energy is from the elements' crystals and molecules, with no correction. The electrons' responses are plain r²SCAN's. The spectrum is of independent electrons on a finer mesh, with the empty bands raised by HSE06's shift. Tauc's line is fitted where α is 30,000 to 200,000 per cm, and no gap is given where it ends well below the cells' lowest transitions. The index is at 633 nm, from ε∞ in a finite field, with that spectrum's dispersion.", "check_against_measurements": {"summary": "Against measurements on dense films and bulk glasses of oxides and oxynitrides, this method's mean error, and its root-mean-square error in a change, were: density 1% low and 5% (45 cases); Young's modulus 18% low and 21% (29 cases); index 1% high and 3% (34 cases); dielectric constant κ 3% low and 37% (76 cases); Tauc gap 13% low and 23% (31 cases, and 1 with no value). Over amorphous materials of all sorts, they were 1% high and 2% for 50 bond lengths, and 1% high and 13% for 53 coordination numbers. No formation energy or thermal conductivity was compared.", "properties": {"density": {"bar": "met", "least_change_taken_as_resolved": "12%"}, "Young's modulus": {"bar": "missed, with an error in a change of 21% (23% among films), against a bar of 11% and 64% for predicting no change", "least_change_taken_as_resolved": "26%"}, "refractive index": {"bar": "missed, with an error in a change of 4.1% among films, against a bar of 3.5% and 19% for predicting no change", "least_change_taken_as_resolved": "7%"}, "dielectric constant κ": {"bar": "missed, with an error in a change of 37% (45% among films), against a bar of 15% and 90% for predicting no change", "least_change_taken_as_resolved": "57%"}, "Tauc gap": {"bar": "missed, with an error in a change of 23%, against a bar of 9% and 39% for predicting no change", "least_change_taken_as_resolved": "26%"}, "mean bond length": {"bar": "missed, with an error in a change of 2.7% among films, against a bar of 2% and 22% for predicting no change", "least_change_taken_as_resolved": "4%"}, "mean coordination number": {"bar": "missed, with an error in a change of 13% (15% among films), against a bar of 10% and 69% for predicting no change", "least_change_taken_as_resolved": "17%"}}}, "atoms_in_the_cell": {"B": 4, "O": 63, "Si": 21, "Zn": 15}, "density_g_per_cm3": 3.188, "youngs_modulus_gpa": 62.14, "mean_coordination": 4.025, "mean_bond_length_angstrom": 1.756, "formation_energy_ev_per_atom": -2.495, "bulk_modulus_gpa": 40.893, "shear_modulus_gpa": 24.921, "failures": [], "structure_from_the_learned_potential": {"cubic_cell_side_angstrom": 11.162, "positions_angstrom": {"B": [[0.103, 6.709, 7.762], [6.275, 5.353, 9.128], [9.62, 8.849, 2.89], [10.7, 4.374, 3.261]], "O": [[9.824, 5.115, 9.432], [1.366, 8.226, 10.678], [5.559, 2.169, 9.045], [5.585, 0.045, 10.527], [0.932, 3.796, 9.373], [7.791, 0.834, 9.231], [4.107, 8.4, 6.811], [3.126, 1.441, 5.132], [8.088, 4.711, 0.184], [9.099, 3.939, 5.951], [0.943, 1.253, 7.597], [10.901, 5.726, 6.755], [4.794, 2.715, 6.608], [3.994, 0.651, 2.675], [10.226, 3.255, 0.068], [10.014, 1.475, 5.788], [1.429, 6.685, 8.036], [9.527, 9.026, 1.572], [9.909, 8.658, 5.844], [2.898, 8.358, 1.574], [0.392, 10.511, 5.889], [9.756, 2.567, 8.722], [0.942, 4.315, 2.899], [9.836, 11.162, 7.888], [1.058, 10.279, 9.116], [5.478, 9.662, 2.204], [0.946, 10.535, 0.695], [1.277, 8.029, 5.211], [8.261, 2.58, 1.733], [5.924, 4.645, 8.011], [10.345, 3.08, 3.807], [3.93, 9.022, 10.282], [4.683, 5.125, 1.584], [5.55, 7.394, 0.85], [3.315, 3.406, 2.944], [7.886, 2.268, 4.356], [1.618, 2.703, 0.865], [3.332, 6.476, 10.896], [6.668, 0.687, 2.729], [5.491, 5.262, 10.233], [5.902, 3.165, 2.782], [7.619, 9.304, 10.764], [10.2, 0.668, 10.462], [8.514, 6.454, 5.555], [10.862, 9.256, 3.473], [4.371, 7.699, 4.382], [3.114, 10.958, 7.612], [10.666, 5.444, 4.346], [10.187, 9.27, 10.293], [7.331, 8.756, 6.019], [4.279, 2.78, 0.53], [9.071, 7.079, 11.068], [1.502, 1.557, 3.108], [2.266, 10.311, 3.925], [2.477, 1.168, 9.89], [3.508, 3.803, 8.721], [10.305, 7.502, 8.202], [9.795, 4.751, 2.215], [8.623, 8.328, 3.65], [2.831, 5.108, 5.808], [5.699, 10.92, 7.874], [5.18, 10.687, 4.728], [7.424, 6.083, 9.158]], "Si": [[10.914, 0.576, 6.737], [4.938, 3.328, 8.094], [1.776, 3.035, 2.435], [5.367, 10.962, 3.118], [2.736, 0.708, 3.76], [4.598, 3.55, 1.904], [9.091, 3.831, 1.11], [4.831, 6.08, 0.287], [1.966, 0.374, 8.557], [7.197, 2.192, 2.888], [9.327, 2.675, 4.957], [9.367, 1.054, 9.187], [6.19, 0.649, 9.135], [8.5, 8.051, 5.271], [0.595, 9.635, 10.542], [9.705, 5.398, 5.692], [2.917, 8.044, 11.12], [10.524, 3.682, 9.658], [8.599, 5.804, 10.24], [8.961, 8.677, 0.079], [0.094, 9.124, 5.091]], "Zn": [[5.596, 8.917, 5.513], [3.032, 9.01, 5.185], [1.212, 6.005, 5.237], [3.903, 6.652, 6.017], [5.834, 9.35, 0.224], [0.456, 1.3, 0.321], [2.118, 5.005, 8.267], [4.56, 0.684, 6.423], [9.995, 9.267, 8.237], [2.573, 3.165, 10.353], [3.446, 3.342, 5.323], [4.095, 1.004, 11.07], [4.64, 7.924, 2.527], [1.559, 9.569, 2.255], [4.23, 9.514, 8.418]]}}, "structure_relaxed_by_dft": {"cubic_cell_side_angstrom": 11.094, "positions_angstrom": {"B": [[0.427, 6.657, 7.696], [6.173, 5.318, 9.074], [9.553, 8.711, 2.893], [10.588, 4.437, 3.256]], "O": [[9.64, 5.098, 9.285], [1.253, 8.188, 10.652], [5.577, 2.101, 8.975], [5.496, 0.025, 10.473], [0.848, 3.772, 9.187], [7.792, 0.739, 9.288], [3.954, 8.469, 6.79], [3.028, 1.445, 5.123], [7.975, 4.72, 0.198], [9.214, 3.861, 6.009], [0.938, 1.284, 7.544], [10.97, 5.66, 6.811], [4.895, 2.641, 6.485], [3.993, 0.705, 2.705], [10.102, 3.263, 11.08], [10.073, 1.381, 5.625], [1.773, 6.46, 7.929], [9.44, 8.952, 1.583], [9.847, 8.589, 5.867], [2.81, 8.285, 1.607], [0.485, 10.338, 5.919], [9.598, 2.556, 8.578], [0.994, 4.469, 3.021], [9.772, 11.08, 7.783], [1.116, 10.24, 9.053], [5.401, 9.599, 2.21], [0.919, 10.526, 0.686], [1.305, 7.861, 5.121], [8.219, 2.577, 1.75], [5.925, 4.56, 7.971], [10.312, 3.123, 3.756], [3.827, 8.922, 10.236], [4.731, 5.122, 1.624], [5.503, 7.358, 0.824], [3.322, 3.48, 2.985], [7.887, 2.292, 4.378], [1.56, 3.009, 0.851], [3.222, 6.389, 10.928], [6.657, 0.649, 2.823], [5.337, 5.216, 10.141], [5.88, 3.125, 2.829], [7.51, 9.241, 10.716], [10.323, 0.733, 10.29], [8.497, 6.379, 5.754], [10.786, 9.138, 3.481], [4.254, 7.57, 4.36], [3.221, 0.017, 7.733], [10.501, 5.497, 4.331], [10.054, 9.292, 10.188], [7.259, 8.702, 5.955], [4.245, 2.816, 0.559], [9.045, 7.06, 10.955], [1.504, 1.649, 2.994], [2.173, 10.307, 3.847], [2.338, 1.287, 9.95], [3.47, 3.646, 8.538], [10.762, 7.587, 8.215], [9.782, 4.764, 2.136], [8.603, 8.11, 3.66], [2.657, 4.969, 5.792], [5.767, 10.763, 7.834], [5.07, 10.521, 4.743], [7.266, 6.141, 9.15]], "Si": [[10.906, 0.522, 6.668], [4.953, 3.233, 7.991], [1.788, 3.168, 2.433], [5.317, 10.877, 3.154], [2.682, 0.76, 3.719], [4.609, 3.555, 1.936], [9.016, 3.825, 1.075], [4.762, 6.047, 0.298], [1.954, 0.473, 8.57], [7.182, 2.162, 2.925], [9.354, 2.65, 4.941], [9.343, 1.031, 9.097], [6.197, 0.576, 9.098], [8.446, 7.935, 5.293], [0.544, 9.636, 10.457], [9.74, 5.364, 5.797], [2.802, 7.969, 11.084], [10.37, 3.674, 9.5], [8.479, 5.802, 10.168], [8.876, 8.651, 0.075], [0.128, 8.979, 5.088]], "Zn": [[5.503, 8.585, 5.501], [3.064, 8.993, 4.975], [1.362, 5.832, 4.621], [3.17, 6.773, 6.575], [5.72, 9.29, 0.239], [0.63, 1.39, 0.265], [1.91, 4.505, 7.705], [4.591, 0.617, 6.36], [9.922, 9.17, 8.103], [2.555, 3.384, 10.266], [3.527, 3.317, 5.261], [4.057, 1.091, 10.936], [4.584, 7.841, 2.534], [1.463, 9.513, 2.219], [4.201, 9.515, 8.42]]}}, "run_times": ["melt and quench on the learned potential PET-MAD-S 1.6, 5 runs (100 to 103 atoms): 7,271 to 8,319 s each on 4 vCPUs (AMD EPYC).", "r²SCAN+rVV10 relaxation in VASP, 6 runs (98 to 103 atoms): 591 to 2,448 s each on 16 vCPUs (AMD EPYC).", "r²SCAN response to a field in VASP, 4 runs (98 to 103 atoms): 847 to 2,082 s each on 16 vCPUs (AMD EPYC, Intel Xeon).", "r²SCAN+rVV10 force constants in VASP, 4 runs (98 to 103 atoms): 903 to 1,149 s each on 16 vCPUs (AMD EPYC, Intel Xeon).", "r²SCAN+rVV10 elastic constants in VASP, 6 runs (98 to 103 atoms): 1,587 to 2,185 s each on 16 vCPUs (AMD EPYC, Intel Xeon).", "HSE06 levels in VASP, 4 runs (98 to 103 atoms): 134 to 297 s each on 16 vCPUs (AMD EPYC, Intel Xeon).", "r²SCAN optical spectrum in VASP, 4 runs (98 to 103 atoms): 550 to 1,026 s each on 16 vCPUs (AMD EPYC, Intel Xeon).", "melt and quench on the learned potential PET-MAD-S 1.6 (98 atoms): 2,385 s on 16 vCPUs (AMD EPYC).", "r²SCAN response to a field in VASP (again, by damped steps, as the Born charges had missed their sum rule) (98 atoms): 2,006 s on 16 vCPUs (AMD EPYC)."]}